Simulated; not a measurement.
{"formula": "Mg6Se5S", "space_group": "C2/m", "property": "refractive index and optical absorption", "method": {"name": "r²SCAN by independent particles, moved to HSE06's gap, without excitons, local fields, phonons or spin–orbit coupling", "program": "dft", "known_error": "In our tests on 54 crystals with direct gaps over 1.2 eV, it missed the refractive index measured below the gap by 3% on average, while Abbe numbers were about a quarter too high, and absorption near the edge was often only half the measured."}, "notes": ["The onsets share the error of HSE06's gap. In our tests on 150 semiconductors to which it gave 1 to 4 eV, HSE06 missed the measured gap by 0.3 eV on average, and was up to about 1 eV too narrow in ionic ones.", "Coordinates of k are in the reciprocal axes of the conventional cell.", "The remaining notes are on the crystal's structure and ground state.", "The gap in r²SCAN is typically 20 to 30% too narrow, by our tests."], "values": {"refractive_index_at_long_wavelengths": 2.39, "electronic_permittivity": 5.7, "refractive_index_at_589_nm": 2.5, "birefringence_at_long_wavelengths": 0.001, "birefringence_at_589_nm": 0.001, "abbe_number": 18, "onset_of_direct_absorption_at_1_per_μm_eV": 3.78, "onset_above_band_gap_eV": 1.0, "onset_of_direct_absorption_at_10_per_μm_eV": 4.64, "direct_absorption_at_589_nm_per_μm": 0, "efficiency_of_an_ideal_solar_cell_0.5_μm_thick_by_direct_absorption_percent": 0.4}, "structure": {"cell": {"a": 6.65, "b": 11.519, "c": 6.647, "beta": 109.48}, "sites": [["Mg", "4i", 0.2573, 0, 0.7465], ["Mg", "8j", 0.2447, 0.3375, 0.7467], ["Se", "2a", 0, 0, 0], ["Se", "4g", 0, 0.3331, 0], ["Se", "4h", 0, 0.1669, 0.5], ["S", "2d", 0, 0.5, 0.5]], "relaxed_in": "r²SCAN", "starting_structure": "a calculated one from the Alexandria database"}, "ground_state": {"method": "r²SCAN", "program": "dft", "energy_above_hull_meV_per_atom": 16, "magnetic_order": "none"}, "notes_on_the_results": {"notes": ["Every transition is moved up by 0.19 eV, which makes the least direct gap 2.88 eV, as in HSE06. The band gap in HSE06 is 2.78 eV, and without phonons nothing is absorbed between the two.", "The transition across r²SCAN's least direct gap, at the zone-boundary point k = (0, 1, 0), is forbidden or nearly so: its Kane energy 2|p|²/m is under 0.01 eV. The first transition at that point whose mean Kane energy is 1 eV or more lies 1.72 eV higher.", "Direct absorption that is under 1 per μm, but can still matter in a thick piece, begins at the least direct gap of 2.88 eV.", "The polarisations' onsets lie close together: their spread, from where one reaches 1 per μm to where all do, is 0.02 eV.", "Up to 10 eV, the mean ε₂, smoothed, has peaks of 17 at 6.3 eV and 11 at 7.7 eV.", "Sunlight (AM1.5G) offers 3.3 mA/cm² above the band gap of 2.78 eV, of which a film 500 nm thick on a mirror, with no reflection at its front, absorbs 0.2. With only the radiative loss of a perfect absorber with that gap, a film's efficiency would be 0.4%.", "Spin–orbit coupling, which is left out, narrows the band gap by 0.14 eV, but hardly changes the least direct one."]}, "run_times": {"this_property": ["HSE06 single point with band energies (12 atoms, 36 k-points, bands at 2 k-points): 45 s on 16 vCPUs (AMD EPYC).", "r²SCAN single point with independent-particle optics, 2 runs (12 atoms, 80 k-points): 11 s (1 k-point for the optics, 23 empty bands) and 5.7 min (47 empty bands) on 4 vCPUs (AMD EPYC).", "Together these used 35 vCPU-minutes."]}}